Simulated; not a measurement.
{"material": "TaNi₃ on 6H-SiC(000-1)", "family": "contacts to silicon carbide", "design": {"semiconductor": "6H-SiC", "face": "(000-1)", "contact": "TaNi3"}, "name": "TaNi₃ on 6H-SiC(000-1)", "semiconductor": "6H-SiC", "semiconductor_face": "(000-1)", "contact": "TaNi3", "contact_structure": "relaxed from COD 1522612", "contact_space_group": "I4/mmm", "spin": "none, so any magnetic order is left out", "terminating_element": null, "segregated_element": null, "method": "Periodic cells of alternating semiconductor and contact, each with two interfaces and its own orientation of the contact, which takes the strain. The learned potential PET-MAD chose each cell's endings and arrangement. Our DFT code then relaxed all but the semiconductor's middle in r²SCAN (PAW, 480 eV). A barrier joins r²SCAN's Fermi level to the bulk's HSE06 band edges through the electrostatic potential in that middle, with spin–orbit coupling in the valence edge. It is the named face's, and the interface energy is the mean of that face's and the opposite one's. The interface energy is against the bulk semiconductor and the strained contact, whose strain energy is the learned potential's, at the chemical potentials given, which are in the middle of any range that is left free, and against the pure element for any added atoms. That with no reservoir has each cell at the potentials that favour it least, of those that the two crystals allow. A relaxation has settled once its forces are under 0.12 eV/Å and the next step promises under 0.03 eV, or once they are under 0.35 eV/Å and two steps have gained under 0.03 eV.", "check_against_measurements": {"summary": "This method failed its comparison with measurements on such contacts. Against 8 published barriers of cleanly laid or reacted contacts on bare 6H-SiC, it was 0.39 eV off (root mean square), and 0.18 eV too high on average. Seven more, on oxygen-covered 3C-SiC, were 0.71 eV too low. Over all 15, the difference between two contacts was 0.51 eV off, which is worse than the 0.41 eV of predicting none, and had the right sign in only 12 of 23 pairs that differ by 0.2 eV or more. Most compounds, and interface energies, are unchecked. The calculated gaps are 0.11 to 0.14 eV under the measured ones in Hara's thesis (Kyoto University). So these values are this method's, and aren't known to be a real contact's.", "properties": {}}, "notes": ["with one cell, the barrier is that of the arrangement found, and another search could give a different one", "on this polar face the barrier is rough, as the potential's slope in the semiconductor's middle is followed in a straight line to the face", "every interface is clean and at 0 K; the search lets the outer 3 to 4 Å of each crystal mix, which for a reactive metal can take up most or all of the contact, as that may be only 11 Å thick", "the search is short and can miss the lowest arrangement, and the barriers have no image lowering or band bending", "the k-mesh is shifted to leave out the zone's centre, so states at a band's very edge aren't sampled; a negative barrier means that the Fermi level lies in the band, and its size is rough", "VASP supplied the band edges' small steps from the k-mesh to the true extrema, and the spin–orbit shift", "the search could add or remove outer atoms, so the element that meets the contact needn't be the one that usually ends this face"], "electron_barrier_eV": 0.72, "hole_barrier_eV": 2.19, "hse06_band_gap_eV": 2.91, "interface_energy_J_per_m2": 1.4, "interface_energy_with_no_reservoir_J_per_m2": 2.01, "values_are": "means over the cells", "cells_without_a_result": 0, "barrier_standard_error_eV": 0.27, "barrier_standard_error_is": "from the 0.27 eV by which such a contact's cells usually scatter", "chemical_potentials_against_the_elements_eV": {"Si": -0.36, "C": -0.36, "Ta": -0.68, "Ni": -0.23}, "cells": [{"contact_face": "(001)", "contact_strains_percent": [4.7, 0.7], "area_angstrom2": 41.0, "formula": "C40Ni42Si45Ta12", "electron_barrier_eV": 0.72, "hole_barrier_eV": 2.19, "interface_energy_J_per_m2": 1.4, "rough_electron_barrier_at_the_opposite_face_eV": 1.06, "k_mesh": [6, 4, 1], "largest_force_eV_per_angstrom": 0.054, "relaxation_settled": true, "thickest_mixed_layer_angstrom": 0.0, "contact_atoms": 54, "contact_atoms_over_3.6_angstrom_from_the_semiconductors": 37, "structure_from_the_learned_potential": {"lattice_angstrom": [[4.615, 2.664, 0.0], [-6.153, 5.329, 0.0], [-1.813, 1.907, 37.804]], "species": ["Ta", "Ta", "Ta", "Ni", "Ni", "Ni", "Ni", "Ni", "Ni", "Ni", "Ni", "Ni", "Si", "Si", "Si", "Si", "Si", "C", "C", "C", "C", "C", "Si", "Si", "Si", "Si", "Si", "C", "C", "C", "C", "C", "Si", "Si", "Si", "Si", "Si", "C", "C", "C", "C", "C", "Si", "Si", "Si", "Si", "Si", "C", "C", "C", "C", "C", "Si", "Si", "Si", "Si", "Si", "C", "C", "C", "C", "C", "Si", "Si", "Si", "Si", "Si", "C", "C", "C", "C", "C", "Si", "Si", "Si", "Si", "Si", "C", "C", "C", "C", "C", "Si", "Si", "Si", "Si", "Si", "C", "C", "C", "C", "C", "Si", "Si", "Si", "Si", "Si", "Ni", "Ni", "Ni", "Ni", "Ni", "Ni", "Ni", "Ni", "Ni", "Ta", "Ta", "Ta", "Ni", "Ni", "Ni", "Ni", "Ni", "Ni", "Ni", "Ni", "Ni", "Ta", "Ta", "Ta", "Ni", "Ni", "Ni", "Ni", "Ni", "Ni", "Ni", "Ni", "Ni", "Ta", "Ta", "Ta", "Ni", "Ni", "Ni", "Ni", "Ni", "Ni"], "cartesian_positions_angstrom": [[-5.406, 5.174, -14.052], [1.777, 3.391, -14.051], [-1.669, 4.367, -14.031], [-3.039, 6.536, -14.008], [-0.476, 2.098, -14.008], [0.522, 5.633, -13.994], [-2.312, 2.508, -12.417], [-3.597, 4.741, -12.416], [3.623, 3.06, -12.279], [1.384, 1.606, -12.275], [-1.351, 6.143, -12.093], [0.029, 3.752, -12.09], [-1.586, 4.416, -10.436], [-0.022, 1.778, -10.419], [-3.088, 7.09, -10.419], [-4.602, 4.442, -10.376], [1.544, 4.455, -10.376], [-1.549, 6.2, -9.787], [-0.023, 3.556, -9.787], [1.525, 0.892, -9.764], [3.071, 3.543, -9.764], [-3.088, 3.549, -9.719], [-0.005, 3.557, -7.878], [-1.538, 6.213, -7.879], [1.536, 0.897, -7.866], [3.081, 3.548, -7.866], [-3.076, 3.554, -7.842], [-1.535, 7.989, -7.256], [1.535, 2.672, -7.255], [-3.076, 5.337, -7.25], [-0.005, 5.328, -7.252], [-1.533, 2.662, -7.249], [-3.076, 5.334, -5.349], [-1.534, 2.664, -5.348], [-0.002, 5.328, -5.35], [0.003, -0.002, -5.352], [1.538, 2.668, -5.352], [1.538, 0.89, -4.723], [-3.076, 3.553, -4.725], [-1.538, 6.217, -4.719], [3.079, 3.551, -4.723], [0.001, 3.554, -4.719], [1.538, 0.888, -2.831], [-3.077, 3.553, -2.831], [-1.538, 6.217, -2.831], [3.077, 3.553, -2.831], [0.0, 3.553, -2.831], [0.0, 1.776, -2.204], [-4.615, 4.441, -2.204], [-3.077, 7.105, -2.204], [1.538, 4.441, -2.204], [-1.538, 4.441, -2.204], [0.0, 1.776, -0.317], [-4.615, 4.441, -0.317], [-3.077, 7.105, -0.317], [1.538, 4.441, -0.317], [-1.538, 4.441, -0.317], [-3.077, 5.329, 0.307], [-1.538, 2.664, 0.307], [0.0, 5.329, 0.307], [0.0, 0.0, 0.307], [1.538, 2.664, 0.307], [-3.077, 5.329, 2.2], [-1.538, 2.664, 2.2], [0.0, 5.329, 2.2], [0.0, 0.0, 2.2], [1.538, 2.664, 2.2], [0.0, 1.776, 2.831], [-4.615, 4.441, 2.831], [-3.077, 7.105, 2.831], [1.538, 4.441, 2.831], [-1.538, 4.441, 2.831], [-0.003, 1.777, 4.703], [-4.609, 4.435, 4.725], [-3.076, 7.099, 4.703], [1.537, 4.445, 4.725], [-1.546, 4.435, 4.713], [1.534, 0.895, 5.335], [-3.069, 3.555, 5.409], [-1.54, 6.206, 5.335], [3.081, 3.542, 5.334], [-0.01, 3.554, 5.335], [-0.015, 3.554, 7.206], [-1.542, 6.199, 7.206], [3.088, 3.521, 7.206], [1.519, 0.909, 7.205], [-3.063, 3.557, 7.337], [-1.51, 7.948, 7.832], [1.515, 2.707, 7.832], [-0.013, 5.318, 7.87], [-3.108, 5.397, 7.894], [-1.492, 2.598, 7.893], [1.356, 3.017, 9.702], [-1.323, 7.657, 9.703], [-3.381, 5.908, 9.741], [-1.187, 2.102, 9.743], [-0.013, 5.32, 9.766], [0.781, 1.34, 11.042], [3.089, 2.663, 11.043], [-4.098, 4.395, 11.154], [1.759, 4.904, 11.156], [-0.501, 3.601, 11.177], [-1.744, 5.752, 11.178], [-1.016, 1.776, 12.897], [-3.582, 6.222, 12.897], [0.01, 5.332, 12.958], [-2.303, 3.996, 13.025], [-1.273, 7.562, 13.028], [1.299, 3.103, 13.029], [1.807, 4.879, 14.772], [0.782, 1.335, 14.766], [-1.786, 5.782, 14.77], [-0.499, 3.548, 14.771], [3.09, 2.668, 14.764], [-4.096, 4.449, 14.773], [-2.299, 3.998, 16.572], [1.292, 3.109, 16.578], [-1.271, 7.555, 16.578], [-3.574, 6.223, 16.585], [0.007, 5.329, 16.578], [-1.016, 1.776, 16.586], [-4.09, 4.441, 18.373], [-0.506, 3.553, 18.378], [3.09, 2.666, 18.382], [-1.78, 5.775, 18.38], [1.801, 4.884, 18.378], [0.782, 1.335, 18.375], [-3.574, 6.221, 20.173], [0.007, 5.331, 20.176], [-1.017, 1.775, 20.175], [1.283, 3.102, 20.177], [-1.25, 7.562, 20.178], [-2.309, 3.994, 20.176], [0.794, 1.33, 22.004], [-1.783, 5.777, 21.96], [1.789, 4.886, 21.97], [3.092, 2.664, 21.96], [-4.086, 4.454, 22.004], [-0.509, 3.539, 21.97]]}, "structure_relaxed_in_r2scan": {"lattice_angstrom": [[4.615, 2.664, 0.0], [-6.153, 5.329, 0.0], [-1.77, 1.94, 37.844]], "species": ["Ta", "Ta", "Ta", "Ni", "Ni", "Ni", "Ni", "Ni", "Ni", "Ni", "Ni", "Ni", "Si", "Si", "Si", "Si", "Si", "C", "C", "C", "C", "C", "Si", "Si", "Si", "Si", "Si", "C", "C", "C", "C", "C", "Si", "Si", "Si", "Si", "Si", "C", "C", "C", "C", "C", "Si", "Si", "Si", "Si", "Si", "C", "C", "C", "C", "C", "Si", "Si", "Si", "Si", "Si", "C", "C", "C", "C", "C", "Si", "Si", "Si", "Si", "Si", "C", "C", "C", "C", "C", "Si", "Si", "Si", "Si", "Si", "C", "C", "C", "C", "C", "Si", "Si", "Si", "Si", "Si", "C", "C", "C", "C", "C", "Si", "Si", "Si", "Si", "Si", "Ni", "Ni", "Ni", "Ni", "Ni", "Ni", "Ni", "Ni", "Ni", "Ta", "Ta", "Ta", "Ni", "Ni", "Ni", "Ni", "Ni", "Ni", "Ni", "Ni", "Ni", "Ta", "Ta", "Ta", "Ni", "Ni", "Ni", "Ni", "Ni", "Ni", "Ni", "Ni", "Ni", "Ta", "Ta", "Ta", "Ni", "Ni", "Ni", "Ni", "Ni", "Ni"], "cartesian_positions_angstrom": [[-5.433, 5.139, -14.084], [1.736, 3.372, -14.081], [-1.728, 4.326, -14.044], [-3.08, 6.509, -14.053], [-0.51, 2.066, -14.05], [0.478, 5.599, -14.046], [-2.355, 2.462, -12.458], [-3.656, 4.712, -12.458], [3.597, 3.015, -12.327], [1.337, 1.596, -12.322], [-1.382, 6.114, -12.106], [-0.008, 3.73, -12.098], [-1.586, 4.416, -10.439], [-0.002, 1.762, -10.418], [-3.091, 7.117, -10.417], [-4.583, 4.46, -10.398], [1.57, 4.463, -10.396], [-1.543, 6.216, -9.798], [-0.005, 3.554, -9.798], [1.541, 0.895, -9.732], [3.081, 3.556, -9.728], [-3.085, 3.55, -9.709], [0.001, 3.559, -7.889], [-1.534, 6.217, -7.889], [1.545, 0.9, -7.855], [3.089, 3.556, -7.853], [-3.071, 3.557, -7.848], [-1.528, 7.99, -7.245], [1.54, 2.677, -7.244], [-3.068, 5.338, -7.24], [-0.001, 5.33, -7.253], [-1.527, 2.67, -7.239], [-3.071, 5.335, -5.349], [-1.531, 2.668, -5.349], [-0.001, 5.329, -5.353], [0.006, -0.001, -5.351], [1.539, 2.671, -5.35], [1.541, 0.892, -4.719], [-3.075, 3.554, -4.722], [-1.534, 6.219, -4.716], [3.081, 3.554, -4.719], [0.003, 3.556, -4.715], [1.538, 0.888, -2.831], [-3.077, 3.553, -2.831], [-1.538, 6.217, -2.831], [3.077, 3.553, -2.831], [0.0, 3.553, -2.831], [0.0, 1.776, -2.204], [-4.615, 4.441, -2.204], [-3.077, 7.105, -2.204], [1.538, 4.441, -2.204], [-1.538, 4.441, -2.204], [0.0, 1.776, -0.317], [-4.615, 4.441, -0.317], [-3.077, 7.105, -0.317], [1.538, 4.441, -0.317], [-1.538, 4.441, -0.317], [-3.077, 5.329, 0.307], [-1.538, 2.664, 0.307], [0.0, 5.329, 0.307], [0.0, 0.0, 0.307], [1.538, 2.664, 0.307], [-3.077, 5.329, 2.2], [-1.538, 2.664, 2.2], [0.0, 5.329, 2.2], [0.0, 0.0, 2.2], [1.538, 2.664, 2.2], [0.0, 1.776, 2.831], [-4.615, 4.441, 2.831], [-3.077, 7.105, 2.831], [1.538, 4.441, 2.831], [-1.538, 4.441, 2.831], [-0.004, 1.778, 4.705], [-4.61, 4.437, 4.729], [-3.076, 7.101, 4.705], [1.538, 4.447, 4.729], [-1.545, 4.436, 4.713], [1.533, 0.898, 5.333], [-3.067, 3.558, 5.405], [-1.543, 6.206, 5.329], [3.082, 3.542, 5.334], [-0.011, 3.554, 5.329], [-0.014, 3.552, 7.204], [-1.544, 6.203, 7.204], [3.088, 3.524, 7.21], [1.52, 0.91, 7.21], [-3.067, 3.557, 7.34], [-1.506, 7.946, 7.828], [1.514, 2.714, 7.828], [-0.02, 5.315, 7.856], [-3.108, 5.404, 7.901], [-1.489, 2.598, 7.902], [1.353, 3.02, 9.699], [-1.314, 7.655, 9.699], [-3.38, 5.909, 9.751], [-1.18, 2.112, 9.751], [-0.016, 5.319, 9.736], [0.798, 1.337, 11.03], [3.098, 2.684, 11.028], [-4.102, 4.382, 11.149], [1.746, 4.909, 11.142], [-0.487, 3.616, 11.171], [-1.725, 5.76, 11.166], [-1.01, 1.784, 12.907], [-3.573, 6.222, 12.906], [0.016, 5.335, 12.975], [-2.298, 3.999, 13.018], [-1.276, 7.579, 13.022], [1.315, 3.096, 13.021], [1.816, 4.884, 14.761], [0.787, 1.34, 14.762], [-1.788, 5.783, 14.758], [-0.497, 3.548, 14.759], [3.093, 2.671, 14.763], [-4.09, 4.455, 14.762], [-2.294, 4.0, 16.575], [1.296, 3.113, 16.587], [-1.267, 7.555, 16.583], [-3.572, 6.225, 16.594], [0.011, 5.332, 16.581], [-1.011, 1.78, 16.594], [-4.089, 4.443, 18.374], [-0.503, 3.557, 18.38], [3.096, 2.671, 18.385], [-1.777, 5.779, 18.384], [1.803, 4.887, 18.38], [0.784, 1.336, 18.382], [-3.574, 6.222, 20.187], [0.01, 5.331, 20.196], [-1.014, 1.779, 20.191], [1.289, 3.108, 20.182], [-1.251, 7.56, 20.186], [-2.304, 3.998, 20.181], [0.802, 1.335, 22.004], [-1.782, 5.777, 21.97], [1.788, 4.889, 21.981], [3.09, 2.667, 21.97], [-4.08, 4.46, 22.011], [-0.51, 3.54, 21.982]]}}], "notes_on_the_results": {"notes": ["the search could add or remove atoms at the chemical potentials given, as if from a reservoir, and the interface energy includes what that gained; had the two crystals been their only source, with pure elements left over, the same cells would give 2.01 J/m², or less if those elements reacted in turn"]}, "run_times": ["structure search with the learned potential PET-MAD, 3 runs (139 to 185 atoms): 1,011 to 1,205 s each on 16 vCPUs (AMD EPYC).", "r²SCAN relaxation in our DFT code (139 atoms): 272 s on 16 vCPUs (Intel Xeon).", "r²SCAN single point in our DFT code (139 atoms): 802 s on 16 vCPUs (AMD EPYC)."]}